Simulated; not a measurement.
{"formula": "Sc3SbN2", "space_group": "P6_3/mmc", "property": "Mössbauer parameters", "of": {"nucleus": "121Sb"}, "method": {"name": "r²SCAN", "program": "dft", "known_error": "In our tests its isomer shifts missed 16 measured ones by 0.5 mm/s on average, and its quadrupole couplings missed 83 measured ones of various elements, three of them Sb's, by 10% in the median."}, "notes": ["The parameters are for atoms at rest. Velocities are for the γ ray of 37.13 keV. The coupling is eQVzz, for the ground level's tabulated quadrupole moment Q of −543 mb (Stone, IAEA, INDC(NDS)-0833, 2021).", "The isomer shift is against InSb, from the density at the nucleus by a straight line that is fitted to the measured shifts of 16 sites. In our tests that line put InSb itself at +0.47 mm/s, and not at zero. How well it ranks similar crystals hasn't been tested.", "Spin–orbit coupling is left out, which can move the gradients at and beside Sb. In our tests it moved some heavy elements' by next to nothing, and Bi's in Bi₂Se₃ by over half."], "values": {"sites": {"Sb": {"isomer_shift_mm_per_s": -0.27, "quadrupole_coupling_mm_per_s": 12.33, "Vzz_1e21_V_per_m2": -28.1, "asymmetry": 0, "Vzz_axis": "along c"}}}, "structure": {"cell": {"a": 3.294, "c": 19.064}, "sites": [["Sc", "2a", 0, 0, 0], ["Sc", "4f", "1/3", "2/3", 0.1277], ["Sb", "2b", 0, 0, 0.25], ["N", "4f", "1/3", "2/3", 0.5696]], "relaxed_in": "r²SCAN", "starting_structure": "a calculated one from the Open Quantum Materials Database"}, "ground_state": {"method": "r²SCAN", "program": "dft", "energy_above_hull_meV_per_atom": 156, "magnetic_order": "none"}, "notes_on_the_results": {"notes": ["By Löwdin's projections, Sb's valence shell holds 1.65 s and 3.69 p electrons, of which the p orbital along the axis of Vzz holds 1.44 electrons, and the two across it 1.12 each on average. These counts move charge from anions to cations, so they compare only between sites with like neighbours, and to about 0.03 electron. In our tests such counts followed large changes of a gradient, but not always those of about 10%. In a few test crystals an s electron was worth about −19 mm/s of shift, and a p electron +1."]}, "run_times": {"this_property": ["r²SCAN single point with electric field gradients (12 atoms, 1,444 k-points): 9 s on 16 vCPUs (AMD EPYC).", "r²SCAN single point with electric field gradients (12 atoms, 675 k-points): 12 s on 4 vCPUs (AMD EPYC).", "r²SCAN single point (12 atoms, 675 k-points): 12 s on 4 vCPUs (AMD EPYC).", "Together these used 4.0 vCPU-minutes."]}}